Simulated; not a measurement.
{"material": "amorphous Al₂Hf₂O₇ on 4H-SiC", "family": "amorphous insulators on GaN and silicon carbide", "design": {"channel": "4H-SiC", "host": "Hf", "guest": "Al", "share": 0.5, "nitrogen": 0}, "what": "one cell of amorphous Al₂Hf₂O₇", "formula": "Al20Hf20O70", "method": "Quenched from the melt with the learned potential PET-MAD, which also gave the vibrations, and relaxed with its cell in r²SCAN (our DFT code). The gap with vibrations is from one snapshot, so its difference from the gap at rest is noisy. A gap is at Γ. It passes over one filled level for every 20 anions, and up to as many empty ones that are spread over fewer than ten atoms. The optical permittivity is from r²SCAN in VASP.", "check_against_measurements": {"summary": "Barriers for holes were compared with 18 photoemission values from three groups, mostly of simple oxides on GaN. A change of insulator within one group's values was 0.63 eV off, against 1.03 eV for predicting no change, but among the metal oxides alone it was hardly better than predicting no change. Barriers for electrons failed the same check (1.6 eV off, no better than no change), and oxynitrides, the interface's own dipole and the other properties are unchecked.", "properties": {"barrier for holes": {"bar": "missed, with an error in a change of 0.63 eV, where 0.5 was allowed and predicting no change gives 1.03", "least_change_taken_as_resolved": "0.65 eV"}}, "failed": {"barrier for electrons": "an error in a change of 1.63 eV, against a bar of 0.50 and 1.60 for predicting no change"}}, "known_limit": "Against 12 measured cases on GaN and SiC, ten of this method's conduction edges were within about 0.8 eV, as often high as low. MgO's was about 3 eV too low, and that of an oxide of Al and Ti 1.5 eV too high. So a change in the barrier for electrons between insulators was no better than predicting none.", "caveats": ["By our own rule, a cell is partly crystallised if its cations' strongest Bragg peak is over half a perfect crystal's. Glassy ones have 0.15 to 0.4 of it, and some lie between.", "The hybrid's gaps of these glasses can miss those of real films by about 2 eV either way. Silica's is 9.9 eV against a measured 8.9 (Afanas'ev and Stesmans, 2000), and MgO's barriers on GaN are 2.3 eV for holes and 0.1 for electrons, against a measured 1.2 and 2.8 (Supardan and colleagues, 2019)."], "quench_ps": 13.8, "partly_crystallised": false, "density_g_cm3": 6.605, "optical_permittivity_zz": 3.562, "gap_ev": {"r2scan": 4.712, "hse06": 5.762, "dielectric_dependent_pbe0": 6.805, "dielectric_dependent_pbe0_with_vibrations": 6.727}, "cations": {"Al": {"anions_around": 4.6, "median_bond_angstrom": 1.808}, "Hf": {"anions_around": 6.6, "median_bond_angstrom": 2.128}}, "largest_force_left_ev_angstrom": 0.027, "structure_from_learned_potential": {"lattice_angstrom": [[10.969, 0.0, 0.0], [0.0, 10.969, 0.0], [0.0, 0.0, 10.969]], "sites_fractional": [["O", 0.7333, 0.0689, 0.5958], ["O", 0.1967, 0.3906, 0.5133], ["O", 0.6521, 0.5876, 0.9944], ["O", 0.3392, 0.4156, 0.8279], ["O", 0.7647, 0.4829, 0.4072], ["Al", 0.8196, 0.0378, 0.1985], ["O", 0.9248, 0.3694, 0.2627], ["O", 0.1515, 0.3417, 0.2653], ["O", 0.6757, 0.3422, 0.1348], ["Hf", 0.7596, 0.6913, 0.4604], ["O", 0.778, 0.2688, 0.4911], ["Al", 0.0032, 0.8765, 0.5022], ["O", 0.9471, 0.9695, 0.6215], ["O", 0.0989, 0.3746, 0.765], ["Al", 0.164, 0.6685, 0.1069], ["O", 0.5368, 0.0443, 0.3837], ["Al", 0.573, 0.4523, 0.0598], ["Hf", 0.0218, 0.2868, 0.1284], ["Al", 0.4526, 0.0719, 0.9956], ["Hf", 0.3657, 0.3648, 0.4787], ["Al", 0.0525, 0.5765, 0.55], ["O", 0.4783, 0.087, 0.1586], ["O", 0.2531, 0.5694, 0.0053], ["Al", 0.0926, 0.2955, 0.6023], ["O", 0.6015, 0.36, 0.9145], ["O", 0.0302, 0.2406, 0.4404], ["O", 0.8345, 0.9655, 0.8917], ["O", 0.9274, 0.3914, 0.9888], ["O", 0.8566, 0.4587, 0.7594], ["O", 0.9713, 0.2012, 0.6629], ["O", 0.0308, 0.0089, 0.414], ["Al", 0.6453, 0.6961, 0.8633], ["O", 0.1642, 0.0802, 0.7969], ["O", 0.3743, 0.4604, 0.3225], ["O", 0.5406, 0.5664, 0.1803], ["O", 0.3862, 0.1787, 0.8895], ["Hf", 0.8917, 0.1153, 0.5039], ["Hf", 0.98, 0.0526, 0.7855], ["Hf", 0.266, 0.4503, 0.165], ["O", 0.5039, 0.8007, 0.2331], ["Hf", 0.9407, 0.8252, 0.9468], ["O", 0.1289, 0.7817, 0.5043], ["O", 0.4316, 0.2592, 0.629], ["O", 0.4497, 0.4924, 0.5895], ["O", 0.6925, 0.9421, 0.1859], ["Hf", 0.7285, 0.2319, 0.9776], ["O", 0.3372, 0.2137, 0.3616], ["Al", 0.9505, 0.3458, 0.8255], ["Hf", 0.2809, 0.7536, 0.6216], ["O", 0.9792, 0.4277, 0.5455], ["O", 0.6821, 0.8347, 0.5221], ["O", 0.623, 0.8523, 0.7717], ["O", 0.8672, 0.2088, 0.8593], ["Hf", 0.7499, 0.3253, 0.3115], ["Al", 0.3257, 0.312, 0.9515], ["O", 0.6139, 0.0821, 0.9453], ["Hf", 0.6011, 0.1724, 0.549], ["Hf", 0.5126, 0.4099, 0.7539], ["Al", 0.5441, 0.6248, 0.6025], ["O", 0.2816, 0.9239, 0.6876], ["O", 0.0743, 0.5308, 0.1312], ["O", 0.0683, 0.1268, 0.1989], ["Hf", 0.109, 0.9492, 0.1533], ["Hf", 0.3242, 0.1066, 0.6957], ["O", 0.0183, 0.601, 0.8774], ["Hf", 0.211, 0.8991, 0.869], ["O", 0.0365, 0.8542, 0.7985], ["O", 0.8479, 0.1682, 0.102], ["O", 0.5669, 0.2789, 0.3794], ["Hf", 0.79, 0.4264, 0.5846], ["Al", 0.8961, 0.6163, 0.7589], ["O", 0.6364, 0.8161, 0.9851], ["O", 0.3551, 0.9511, 0.9662], ["Al", 0.1731, 0.6963, 0.362], ["O", 0.1343, 0.7995, 0.0218], ["O", 0.8071, 0.1271, 0.3301], ["O", 0.0586, 0.9973, 0.9768], ["Al", 0.6764, 0.9406, 0.8917], ["Al", 0.5741, 0.891, 0.625], ["Hf", 0.1997, 0.5445, 0.8279], ["Al", 0.0461, 0.3992, 0.3825], ["Al", 0.9581, 0.5477, 0.0238], ["Al", 0.475, 0.168, 0.3012], ["O", 0.2376, 0.9859, 0.2733], ["O", 0.7678, 0.6954, 0.267], ["O", 0.4152, 0.3793, 0.0725], ["O", 0.925, 0.6565, 0.6057], ["Al", 0.9155, 0.7641, 0.2403], ["O", 0.9003, 0.6895, 0.0799], ["O", 0.1873, 0.3177, 0.0339], ["Hf", 0.6459, 0.7159, 0.1362], ["O", 0.0783, 0.5661, 0.391], ["O", 0.1758, 0.5938, 0.6492], ["O", 0.3154, 0.6904, 0.4431], ["O", 0.573, 0.6395, 0.4374], ["Al", 0.5499, 0.9552, 0.2508], ["O", 0.5494, 0.5922, 0.7752], ["O", 0.907, 0.7959, 0.4028], ["O", 0.2681, 0.6393, 0.2254], ["O", 0.0848, 0.7678, 0.2404], ["Hf", 0.442, 0.6399, 0.3198], ["O", 0.7044, 0.5884, 0.6139], ["O", 0.9224, 0.9134, 0.1635], ["Hf", 0.1683, 0.1307, 0.3669], ["O", 0.4944, 0.0348, 0.6349], ["O", 0.8103, 0.7147, 0.8458], ["O", 0.4641, 0.7661, 0.6162], ["O", 0.2104, 0.1616, 0.5676], ["O", 0.2649, 0.7226, 0.8098], ["O", 0.6495, 0.325, 0.6636]]}, "structure_after_r2scan": {"lattice_angstrom": [[11.028, -0.265, -0.109], [-0.265, 10.789, -0.17], [-0.109, -0.17, 11.059]], "sites_fractional": [["O", 0.7181, 0.0608, 0.5912], ["O", 0.1981, 0.3841, 0.5017], ["O", 0.6493, 0.592, 0.9991], ["O", 0.3399, 0.416, 0.8299], ["O", 0.7689, 0.4838, 0.4025], ["Al", 0.8204, 0.0339, 0.1944], ["O", 0.9274, 0.3631, 0.2699], ["O", 0.151, 0.3403, 0.2645], ["O", 0.6736, 0.3508, 0.1389], ["Hf", 0.7515, 0.6871, 0.4508], ["O", 0.7764, 0.2655, 0.4916], ["Al", 0.0025, 0.87, 0.5077], ["O", 0.9395, 0.964, 0.623], ["O", 0.1042, 0.3724, 0.7597], ["Al", 0.1615, 0.6644, 0.1068], ["O", 0.5342, 0.054, 0.3805], ["Al", 0.5689, 0.4552, 0.0623], ["Hf", 0.0174, 0.2859, 0.1291], ["Al", 0.464, 0.0813, 0.9905], ["Hf", 0.3685, 0.3726, 0.4754], ["Al", 0.056, 0.5898, 0.5497], ["O", 0.4835, 0.0958, 0.1563], ["O", 0.253, 0.5686, 0.0076], ["Al", 0.0959, 0.2951, 0.5977], ["O", 0.6017, 0.3628, 0.915], ["O", 0.024, 0.2355, 0.4431], ["O", 0.8433, 0.9613, 0.9039], ["O", 0.8978, 0.3855, 0.004], ["O", 0.8607, 0.4471, 0.7575], ["O", 0.9672, 0.2038, 0.6638], ["O", 0.0267, 0.0022, 0.4197], ["Al", 0.6538, 0.6948, 0.8661], ["O", 0.1649, 0.0798, 0.7984], ["O", 0.371, 0.465, 0.3218], ["O", 0.5237, 0.576, 0.1734], ["O", 0.3914, 0.1813, 0.8822], ["Hf", 0.8835, 0.107, 0.5027], ["Hf", 0.9825, 0.043, 0.7906], ["Hf", 0.2663, 0.4485, 0.1623], ["O", 0.4947, 0.8098, 0.2327], ["Hf", 0.9437, 0.8206, 0.9542], ["O", 0.1231, 0.7712, 0.515], ["O", 0.4296, 0.2618, 0.6232], ["O", 0.4422, 0.4993, 0.5978], ["O", 0.6865, 0.9397, 0.1809], ["Hf", 0.7431, 0.2566, 0.9804], ["O", 0.3362, 0.2132, 0.3637], ["Al", 0.9524, 0.3219, 0.7882], ["Hf", 0.2919, 0.7529, 0.625], ["O", 0.9843, 0.4292, 0.5455], ["O", 0.6826, 0.8348, 0.51], ["O", 0.6456, 0.8619, 0.7641], ["O", 0.879, 0.1986, 0.8641], ["Hf", 0.7527, 0.3205, 0.3098], ["Al", 0.3196, 0.3083, 0.9476], ["O", 0.6226, 0.0909, 0.9445], ["Hf", 0.5945, 0.1768, 0.5453], ["Hf", 0.5122, 0.4089, 0.7551], ["Al", 0.5472, 0.63, 0.6057], ["O", 0.2794, 0.9235, 0.691], ["O", 0.0729, 0.5175, 0.1253], ["O", 0.0581, 0.1247, 0.2054], ["Hf", 0.1077, 0.95, 0.1578], ["Hf", 0.3242, 0.1081, 0.695], ["O", 0.0223, 0.5917, 0.8827], ["Hf", 0.2139, 0.8992, 0.8734], ["O", 0.0343, 0.8487, 0.8036], ["O", 0.8412, 0.1695, 0.1068], ["O", 0.5653, 0.2899, 0.3808], ["Hf", 0.7933, 0.4333, 0.5798], ["Al", 0.9054, 0.6094, 0.7651], ["O", 0.6358, 0.8197, 0.9773], ["O", 0.3615, 0.9563, 0.9657], ["Al", 0.1719, 0.6997, 0.3618], ["O", 0.1369, 0.7977, 0.0251], ["O", 0.8058, 0.1174, 0.3308], ["O", 0.0677, 0.9975, 0.9821], ["Al", 0.684, 0.9487, 0.8934], ["Al", 0.5968, 0.9088, 0.6218], ["Hf", 0.2031, 0.5435, 0.8289], ["Al", 0.0517, 0.3972, 0.3866], ["Al", 0.953, 0.5388, 0.0232], ["Al", 0.4706, 0.1758, 0.2994], ["O", 0.2348, 0.9909, 0.2793], ["O", 0.7578, 0.6985, 0.2578], ["O", 0.4122, 0.3747, 0.0713], ["O", 0.9258, 0.6484, 0.6144], ["Al", 0.9136, 0.7567, 0.2389], ["O", 0.907, 0.6816, 0.0829], ["O", 0.1828, 0.309, 0.0303], ["Hf", 0.6338, 0.7294, 0.1332], ["O", 0.0816, 0.5647, 0.3923], ["O", 0.1827, 0.5894, 0.6489], ["O", 0.3158, 0.7113, 0.4399], ["O", 0.5648, 0.631, 0.4372], ["Al", 0.5485, 0.9656, 0.2468], ["O", 0.5569, 0.5939, 0.7745], ["O", 0.9106, 0.7797, 0.4025], ["O", 0.2623, 0.6393, 0.2277], ["O", 0.0832, 0.7665, 0.2417], ["Hf", 0.4374, 0.6506, 0.3191], ["O", 0.7035, 0.5903, 0.6077], ["O", 0.9191, 0.9076, 0.1629], ["Hf", 0.1635, 0.1339, 0.3726], ["O", 0.4918, 0.0382, 0.6336], ["O", 0.8163, 0.7031, 0.8515], ["O", 0.4733, 0.7724, 0.6207], ["O", 0.2041, 0.159, 0.5709], ["O", 0.2696, 0.725, 0.8138], ["O", 0.6477, 0.3339, 0.6584]]}, "run_times": ["r²SCAN and HSE06 on the channel's crystal in our DFT code (8 atoms): 8 s on 16 vCPUs (Intel Xeon).", "melt, quench and vibrations of the glass with PET-MAD, 6 runs (110 atoms): 1,183 to 3,055 s each on 4 vCPUs (AMD EPYC, Intel Xeon).", "r²SCAN relaxation of the glass in our DFT code, 6 runs (110 atoms): 103 to 421 s each on 16 vCPUs (AMD EPYC, Intel Xeon).", "levels of the glass in our DFT code, once with HSE06 and twice with dielectric-dependent PBE0, 6 runs (110 atoms): 289 to 497 s each on 16 vCPUs (AMD EPYC).", "melt and quench of the insulator on the channel with PET-MAD, 10 runs (279 atoms): 923 to 3,108 s each on 16 vCPUs (AMD EPYC, Intel Xeon).", "r²SCAN relaxation of the stack in our DFT code, 10 runs (375 atoms): 205 to 587 s each on 16 vCPUs (AMD EPYC, Intel Xeon)."]}